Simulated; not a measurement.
{"series": "Fluorite oxides with 1 uncompensated anion vacancy, in a cell of 32 formula units, stress-free", "what_changes": "the host", "about": "These values are gathered from the members' own records, and the series may have further members that aren't given here. A pair of members is compared in the methods that have both. The methods disagree on it if two put it in opposite orders, each by more than any stated margin, and it's otherwise too close to tell if one is within that margin. Signs are counted likewise. A percentage is null where the mean size is within the margin. Agreement between methods doesn't show that they're right.", "quantities": [{"quantity": "the monoclinic (P2₁/c) phase's energy over the polar phase's, in meV per formula unit", "methods_and_checks": ["DFT, from structures that the learned potential PET-MAD proposed. Each semilocal functional has its own relaxations, and any other method is a single point on those of r²SCAN+rVV10. The nearest checks against measurements follow, for r²SCAN+rVV10. The tetragonal phase's energy over the monoclinic's at 0 K, against the heats of that change in hot HfO2 and ZrO2: 28% too high on 2 values (mark 30%); the change is 98% off. This missed our marks. Whether the dopants with which one lab found a high remanent polarisation (Y, La, Sr, Ba, Nd, Sm and Er) favour polar over monoclinic HfO2, at 6.25%, more than those with a low one (Al, Ga, In, Mg, Co and Ni): 42 of 42 pairs go the right way. This met our marks. The order within either group wasn't tested. Which way HfO2's phases move with more Y, Sr, Ba, Mg or Ce, against experiment: 5 of 6 go the right way. This met our marks. The wrong one is Mg's."], "members": [{"member": "HfO2", "r²SCAN+rVV10": -38.6, "r²SCAN": -56.0, "PBEsol": -55.1, "LDA": -43.8, "HSE06": -63.6}, {"member": "Hf0.75Zr0.25O2", "r²SCAN+rVV10": -34.9, "r²SCAN": -51.9, "PBEsol": -52.1, "LDA": -40.3, "HSE06": -61.1}, {"member": "Hf0.5Zr0.5O2", "r²SCAN+rVV10": -32.8, "r²SCAN": -49.5, "PBEsol": -50.1, "LDA": -37.8, "HSE06": -59.3}, {"member": "Hf0.25Zr0.75O2", "r²SCAN+rVV10": -30.1, "r²SCAN": -46.4, "PBEsol": -47.9, "LDA": -35.0, "HSE06": -57.5}, {"member": "ZrO2", "r²SCAN+rVV10": -28.4, "r²SCAN": -44.3, "PBEsol": -46.5, "LDA": -33.3, "HSE06": -55.9}], "agreement": {"margin": 2.0, "all methods": {"on_each_member's_sign": {"agree": 5, "disagree": 0}, "on_each_pair's_order": {"agree": 7, "disagree": 0, "too_close_to_tell": 3}}, "r²SCAN against r²SCAN+rVV10": {"on_each_member's_sign": {"agree": 5, "disagree": 0}, "on_each_pair's_order": {"agree": 9, "disagree": 0, "too_close_to_tell": 1}, "mean_difference": -16.7, "mean_absolute_difference_as_percent_of_the_mean_size": 50.5, "mean_absolute_difference_in_changes_between_members_as_percent_of_their_mean_size": 14.7}, "PBEsol against r²SCAN+rVV10": {"on_each_member's_sign": {"agree": 5, "disagree": 0}, "on_each_pair's_order": {"agree": 8, "disagree": 0, "too_close_to_tell": 2}, "mean_difference": -17.4, "mean_absolute_difference_as_percent_of_the_mean_size": 52.7, "mean_absolute_difference_in_changes_between_members_as_percent_of_their_mean_size": 15.1}, "LDA against r²SCAN+rVV10": {"on_each_member's_sign": {"agree": 5, "disagree": 0}, "on_each_pair's_order": {"agree": 9, "disagree": 0, "too_close_to_tell": 1}, "mean_difference": -5.08, "mean_absolute_difference_as_percent_of_the_mean_size": 15.4, "mean_absolute_difference_in_changes_between_members_as_percent_of_their_mean_size": 5.2}, "HSE06 against r²SCAN+rVV10": {"on_each_member's_sign": {"agree": 5, "disagree": 0}, "on_each_pair's_order": {"agree": 7, "disagree": 0, "too_close_to_tell": 3}, "mean_difference": -26.5, "mean_absolute_difference_as_percent_of_the_mean_size": 80.5, "mean_absolute_difference_in_changes_between_members_as_percent_of_their_mean_size": 24.6}}}, {"quantity": "the tetragonal (P4₂/nmc) phase's energy over the polar phase's, in meV per formula unit", "methods_and_checks": ["DFT, from structures that the learned potential PET-MAD proposed. Each semilocal functional has its own relaxations, and any other method is a single point on those of r²SCAN+rVV10. The nearest checks against measurements follow, for r²SCAN+rVV10. The tetragonal phase's energy over the monoclinic's at 0 K, against the heats of that change in hot HfO2 and ZrO2: 28% too high on 2 values (mark 30%); the change is 98% off. This missed our marks. Whether the dopants with which one lab found a high remanent polarisation (Y, La, Sr, Ba, Nd, Sm and Er) favour polar over monoclinic HfO2, at 6.25%, more than those with a low one (Al, Ga, In, Mg, Co and Ni): 42 of 42 pairs go the right way. This met our marks. The order within either group wasn't tested. Which way HfO2's phases move with more Y, Sr, Ba, Mg or Ce, against experiment: 5 of 6 go the right way. This met our marks. The wrong one is Mg's."], "members": [{"member": "HfO2", "r²SCAN+rVV10": 77.7, "r²SCAN": 79.1, "PBEsol": 72.9, "LDA": 65.8, "HSE06": 73.5}, {"member": "Hf0.75Zr0.25O2", "r²SCAN+rVV10": 64.2, "r²SCAN": 66.3, "PBEsol": 60.7, "LDA": 51.3, "HSE06": 62.4}, {"member": "Hf0.5Zr0.5O2", "r²SCAN+rVV10": 51.3, "r²SCAN": 53.8, "PBEsol": 48.8, "LDA": 37.4, "HSE06": 51.2}, {"member": "Hf0.25Zr0.75O2", "r²SCAN+rVV10": 37.5, "r²SCAN": 40.5, "PBEsol": 36.4, "LDA": 22.7, "HSE06": 39.6}, {"member": "ZrO2", "r²SCAN+rVV10": 24.0, "r²SCAN": 27.7, "PBEsol": 24.2, "LDA": 8.1, "HSE06": 28.6}], "agreement": {"margin": 2.0, "all methods": {"on_each_member's_sign": {"agree": 5, "disagree": 0}, "on_each_pair's_order": {"agree": 10, "disagree": 0}}, "r²SCAN against r²SCAN+rVV10": {"on_each_member's_sign": {"agree": 5, "disagree": 0}, "on_each_pair's_order": {"agree": 10, "disagree": 0}, "mean_difference": 2.54, "mean_absolute_difference_as_percent_of_the_mean_size": 5.0, "mean_absolute_difference_in_changes_between_members_as_percent_of_their_mean_size": 4.1}, "PBEsol against r²SCAN+rVV10": {"on_each_member's_sign": {"agree": 5, "disagree": 0}, "on_each_pair's_order": {"agree": 10, "disagree": 0}, "mean_difference": -2.34, "mean_absolute_difference_as_percent_of_the_mean_size": 4.8, "mean_absolute_difference_in_changes_between_members_as_percent_of_their_mean_size": 9.2}, "LDA against r²SCAN+rVV10": {"on_each_member's_sign": {"agree": 5, "disagree": 0}, "on_each_pair's_order": {"agree": 10, "disagree": 0}, "mean_difference": -13.9, "mean_absolute_difference_as_percent_of_the_mean_size": 27.2, "mean_absolute_difference_in_changes_between_members_as_percent_of_their_mean_size": 7.4}, "HSE06 against r²SCAN+rVV10": {"on_each_member's_sign": {"agree": 5, "disagree": 0}, "on_each_pair's_order": {"agree": 10, "disagree": 0}, "mean_difference": 0.12, "mean_absolute_difference_as_percent_of_the_mean_size": 5.0, "mean_absolute_difference_in_changes_between_members_as_percent_of_their_mean_size": 16.0}}}, {"quantity": "the polar phase's gap, in eV", "methods_and_checks": ["DFT, from structures that the learned potential PET-MAD proposed. Each semilocal functional has its own relaxations, and any other method is a single point on those of r²SCAN+rVV10. The gap counts a defect's level. The nearest checks against measurements follow. The HSE06 gap, against a film of Hf0.5Zr0.5O2: 6% too high on 1 value (mark 10%). This met our marks."], "members": [{"member": "HfO2", "r²SCAN+rVV10": 2.1, "r²SCAN": 2.08, "PBEsol": 1.73, "LDA": 1.67, "HSE06": 2.76}, {"member": "Hf0.75Zr0.25O2", "r²SCAN+rVV10": 1.78, "r²SCAN": 1.76, "PBEsol": 1.44, "LDA": 1.42, "HSE06": 2.44}, {"member": "Hf0.5Zr0.5O2", "r²SCAN+rVV10": 1.78, "r²SCAN": 1.76, "PBEsol": 1.44, "LDA": 1.41, "HSE06": 2.42}, {"member": "Hf0.25Zr0.75O2", "r²SCAN+rVV10": 1.73, "r²SCAN": 1.7, "PBEsol": 1.39, "LDA": 1.36, "HSE06": 2.36}, {"member": "ZrO2", "r²SCAN+rVV10": 1.69, "r²SCAN": 1.67, "PBEsol": 1.35, "LDA": 1.33, "HSE06": 2.32}], "agreement": {"margin": 0.03, "all methods": {"on_each_member's_sign": {"agree": 5, "disagree": 0}, "on_each_pair's_order": {"agree": 8, "disagree": 0, "too_close_to_tell": 2}}, "r²SCAN against r²SCAN+rVV10": {"on_each_member's_sign": {"agree": 5, "disagree": 0}, "on_each_pair's_order": {"agree": 8, "disagree": 0, "too_close_to_tell": 2}, "mean_difference": -0.022, "mean_absolute_difference_as_percent_of_the_mean_size": 1.2, "mean_absolute_difference_in_changes_between_members_as_percent_of_their_mean_size": 2.3}, "PBEsol against r²SCAN+rVV10": {"on_each_member's_sign": {"agree": 5, "disagree": 0}, "on_each_pair's_order": {"agree": 9, "disagree": 0, "too_close_to_tell": 1}, "mean_difference": -0.346, "mean_absolute_difference_as_percent_of_the_mean_size": 19.1, "mean_absolute_difference_in_changes_between_members_as_percent_of_their_mean_size": 6.9}, "LDA against r²SCAN+rVV10": {"on_each_member's_sign": {"agree": 5, "disagree": 0}, "on_each_pair's_order": {"agree": 8, "disagree": 0, "too_close_to_tell": 2}, "mean_difference": -0.378, "mean_absolute_difference_as_percent_of_the_mean_size": 20.8, "mean_absolute_difference_in_changes_between_members_as_percent_of_their_mean_size": 17.2}, "HSE06 against r²SCAN+rVV10": {"on_each_member's_sign": {"agree": 5, "disagree": 0}, "on_each_pair's_order": {"agree": 9, "disagree": 0, "too_close_to_tell": 1}, "mean_difference": 0.644, "mean_absolute_difference_as_percent_of_the_mean_size": 35.5, "mean_absolute_difference_in_changes_between_members_as_percent_of_their_mean_size": 10.3}}}, {"quantity": "the barrier to uniform reversal by the tetragonal structure, in meV per formula unit", "methods_and_checks": ["DFT, from structures that the learned potential PET-MAD proposed. Each semilocal functional has its own relaxations, and any other method is a single point on those of r²SCAN+rVV10. A barrier is its top over the starting state, so it leaves out the larger climb from any lower structure on the way. Barriers have no measured values. The nearest checks against measurements follow, for r²SCAN+rVV10. The steepest slope of a uniform reversal's energy against its polarisation, on the route where it's least, against the coercive fields along c of (111) HfO2 films with Ce, Y or Zr: 7.7 times as large on 5 values (mark 50%). This missed our marks. Films switch by nuclei and moving walls."], "members": [{"member": "HfO2", "r²SCAN+rVV10": 83.1, "r²SCAN": 81.9, "PBEsol": 78.2, "LDA": 77.4, "HSE06": 77.2}, {"member": "Hf0.75Zr0.25O2", "r²SCAN+rVV10": 71.7, "PBEsol": 68.2, "LDA": 66.2, "HSE06": 67.6}, {"member": "Hf0.5Zr0.5O2", "r²SCAN+rVV10": 61.1, "r²SCAN": 59.9, "PBEsol": 58.7, "LDA": 56.5, "HSE06": 58.1}, {"member": "Hf0.25Zr0.75O2", "r²SCAN+rVV10": 50.9, "r²SCAN": 49.6, "PBEsol": 49.8, "LDA": 47.4, "HSE06": 48.6}, {"member": "ZrO2", "r²SCAN+rVV10": 41.3, "r²SCAN": 39.8, "PBEsol": 41.3, "LDA": 38.9, "HSE06": 39.5}]}, {"quantity": "the barrier to uniform reversal across the cation planes, in meV per formula unit", "methods_and_checks": ["DFT, from structures that the learned potential PET-MAD proposed. Each semilocal functional has its own relaxations, and any other method is a single point on those of r²SCAN+rVV10. A barrier is its top over the starting state, so it leaves out the larger climb from any lower structure on the way. Barriers have no measured values. The nearest checks against measurements follow, for r²SCAN+rVV10. The steepest slope of a uniform reversal's energy against its polarisation, on the route where it's least, against the coercive fields along c of (111) HfO2 films with Ce, Y or Zr: 7.7 times as large on 5 values (mark 50%). This missed our marks. Films switch by nuclei and moving walls."], "members": [{"member": "HfO2", "r²SCAN+rVV10": 158.5, "r²SCAN": 174.0, "PBEsol": 158.8, "LDA": 152.1, "HSE06": 191.7}, {"member": "Hf0.75Zr0.25O2", "r²SCAN+rVV10": 149.4, "r²SCAN": 164.8, "PBEsol": 150.8, "LDA": 143.8, "HSE06": 183.5}, {"member": "Hf0.5Zr0.5O2", "r²SCAN+rVV10": 138.1, "r²SCAN": 153.1, "PBEsol": 141.1, "LDA": 134.0, "HSE06": 173.0}, {"member": "Hf0.25Zr0.75O2", "r²SCAN+rVV10": 129.1, "r²SCAN": 143.9, "PBEsol": 132.8, "LDA": 125.7, "HSE06": 164.5}, {"member": "ZrO2", "r²SCAN+rVV10": 119.6, "r²SCAN": 134.3, "PBEsol": 124.1, "LDA": 116.8, "HSE06": 155.8}], "agreement": {"margin": 2.0, "all methods": {"on_each_member's_sign": {"agree": 5, "disagree": 0}, "on_each_pair's_order": {"agree": 10, "disagree": 0}}, "r²SCAN against r²SCAN+rVV10": {"on_each_member's_sign": {"agree": 5, "disagree": 0}, "on_each_pair's_order": {"agree": 10, "disagree": 0}, "mean_difference": 15.1, "mean_absolute_difference_as_percent_of_the_mean_size": 10.9, "mean_absolute_difference_in_changes_between_members_as_percent_of_their_mean_size": 2.2}, "PBEsol against r²SCAN+rVV10": {"on_each_member's_sign": {"agree": 5, "disagree": 0}, "on_each_pair's_order": {"agree": 10, "disagree": 0}, "mean_difference": 2.58, "mean_absolute_difference_as_percent_of_the_mean_size": 1.9, "mean_absolute_difference_in_changes_between_members_as_percent_of_their_mean_size": 10.9}, "LDA against r²SCAN+rVV10": {"on_each_member's_sign": {"agree": 5, "disagree": 0}, "on_each_pair's_order": {"agree": 10, "disagree": 0}, "mean_difference": -4.46, "mean_absolute_difference_as_percent_of_the_mean_size": 3.2, "mean_absolute_difference_in_changes_between_members_as_percent_of_their_mean_size": 9.6}, "HSE06 against r²SCAN+rVV10": {"on_each_member's_sign": {"agree": 5, "disagree": 0}, "on_each_pair's_order": {"agree": 10, "disagree": 0}, "mean_difference": 34.8, "mean_absolute_difference_as_percent_of_the_mean_size": 25.0, "mean_absolute_difference_in_changes_between_members_as_percent_of_their_mean_size": 7.4}}}, {"quantity": "the barrier on the lowest free path found, in meV per formula unit", "methods_and_checks": ["DFT, from structures that the learned potential PET-MAD proposed. Each semilocal functional has its own relaxations, and any other method is a single point on those of r²SCAN+rVV10. A barrier is its top over the starting state, so it leaves out the larger climb from any lower structure on the way. On a free path the rows of atoms needn't reverse in step, so its barrier depends on the cell's size. The main method is r²SCAN+rVV10. The other methods have only the saddle that is highest in the main one. Barriers have no measured values. The nearest checks against measurements follow, for r²SCAN+rVV10. The steepest slope of a uniform reversal's energy against its polarisation, on the route where it's least, against the coercive fields along c of (111) HfO2 films with Ce, Y or Zr: 7.7 times as large on 5 values (mark 50%). This missed our marks. Films switch by nuclei and moving walls."], "members": [{"member": "HfO2", "r²SCAN+rVV10": 61.2, "r²SCAN": 65.3, "PBEsol": 59.3, "LDA": 58.9}, {"member": "Hf0.75Zr0.25O2", "r²SCAN+rVV10": 57.7, "r²SCAN": 63.1, "PBEsol": 56.5, "LDA": 55.5, "HSE06": 69.0}, {"member": "Hf0.5Zr0.5O2", "note": "Its own record lists a doubt. r²SCAN+rVV10 found no saddle near the free path's top, which was only relaxed across PET-MAD's path, and wasn't relaxed in other functionals.", "r²SCAN+rVV10": 55.0}, {"member": "Hf0.25Zr0.75O2", "note": "Its own record lists a doubt. In r²SCAN no saddle was found near the free path's top, so it has no value there.", "r²SCAN+rVV10": 49.3, "PBEsol": 48.0, "LDA": 44.1, "HSE06": 47.5}, {"member": "ZrO2", "r²SCAN+rVV10": 40.7, "r²SCAN": 39.2, "PBEsol": 40.0, "LDA": 36.3, "HSE06": 39.1}]}, {"quantity": "the polarisation that reverses by the tetragonal structure, in μC/cm²", "methods_and_checks": ["DFT, from structures that the learned potential PET-MAD proposed. Each semilocal functional has its own relaxations, and any other method is a single point on those of r²SCAN+rVV10. The nearest checks against measurements follow, for r²SCAN+rVV10. The polarisation by the tetragonal route, against spontaneous ones inferred from Y-doped HfO2 films: 12% off on 3 values (mark 20%). This met our marks. That polarisation, against √3 times the remanent one of (111) HfO2 films with Ce, Y or Zr: 2.1 times as large on 5 values (mark 20%); the changes are 46% off; 2 of 2 go the right way. This missed our marks. A remanent value counts only the part of a film that is polar and switches."], "members": [{"member": "HfO2", "r²SCAN+rVV10": 54.7, "r²SCAN": 52.7, "PBEsol": 55.1, "LDA": 57.6}, {"member": "Hf0.75Zr0.25O2", "r²SCAN+rVV10": 54.6, "r²SCAN": 52.6, "PBEsol": 55.1, "LDA": 57.6}, {"member": "Hf0.5Zr0.5O2", "r²SCAN+rVV10": 54.8, "r²SCAN": 52.7, "PBEsol": 55.4, "LDA": 57.7}, {"member": "Hf0.25Zr0.75O2", "r²SCAN+rVV10": 54.8, "r²SCAN": 52.6, "PBEsol": 55.4, "LDA": 57.7}, {"member": "ZrO2", "r²SCAN+rVV10": 54.7, "r²SCAN": 52.4, "PBEsol": 55.4, "LDA": 57.6}], "agreement": {"margin": 0.3, "all methods": {"on_each_member's_sign": {"agree": 5, "disagree": 0}, "on_each_pair's_order": {"agree": 0, "disagree": 0, "too_close_to_tell": 10}}, "r²SCAN against r²SCAN+rVV10": {"on_each_member's_sign": {"agree": 5, "disagree": 0}, "on_each_pair's_order": {"agree": 0, "disagree": 0, "too_close_to_tell": 10}, "mean_difference": -2.12, "mean_absolute_difference_as_percent_of_the_mean_size": 3.9, "mean_absolute_difference_in_changes_between_members_as_percent_of_their_mean_size": null}, "PBEsol against r²SCAN+rVV10": {"on_each_member's_sign": {"agree": 5, "disagree": 0}, "on_each_pair's_order": {"agree": 0, "disagree": 0, "too_close_to_tell": 10}, "mean_difference": 0.56, "mean_absolute_difference_as_percent_of_the_mean_size": 1.0, "mean_absolute_difference_in_changes_between_members_as_percent_of_their_mean_size": null}, "LDA against r²SCAN+rVV10": {"on_each_member's_sign": {"agree": 5, "disagree": 0}, "on_each_pair's_order": {"agree": 0, "disagree": 0, "too_close_to_tell": 10}, "mean_difference": 2.92, "mean_absolute_difference_as_percent_of_the_mean_size": 5.3, "mean_absolute_difference_in_changes_between_members_as_percent_of_their_mean_size": null}}}, {"quantity": "the polarisation that reverses across the cation planes, in μC/cm²", "methods_and_checks": ["DFT, from structures that the learned potential PET-MAD proposed. Each semilocal functional has its own relaxations, and any other method is a single point on those of r²SCAN+rVV10. The nearest checks against measurements follow, for r²SCAN+rVV10. The polarisation by the tetragonal route, against spontaneous ones inferred from Y-doped HfO2 films: 12% off on 3 values (mark 20%). This met our marks. That polarisation, against √3 times the remanent one of (111) HfO2 films with Ce, Y or Zr: 2.1 times as large on 5 values (mark 20%); the changes are 46% off; 2 of 2 go the right way. This missed our marks. A remanent value counts only the part of a film that is polar and switches."], "members": [{"member": "HfO2", "r²SCAN+rVV10": 67.4, "r²SCAN": 68.8, "PBEsol": 67.1, "LDA": 66.6}, {"member": "Hf0.75Zr0.25O2", "r²SCAN+rVV10": 66.9, "r²SCAN": 68.4, "PBEsol": 66.6, "LDA": 66.2}, {"member": "Hf0.5Zr0.5O2", "r²SCAN+rVV10": 66.3, "r²SCAN": 67.9, "PBEsol": 66.1, "LDA": 65.7}, {"member": "Hf0.25Zr0.75O2", "r²SCAN+rVV10": 65.8, "r²SCAN": 67.5, "PBEsol": 65.7, "LDA": 65.3}, {"member": "ZrO2", "r²SCAN+rVV10": 65.4, "r²SCAN": 67.1, "PBEsol": 65.3, "LDA": 64.9}], "agreement": {"margin": 0.3, "all methods": {"on_each_member's_sign": {"agree": 5, "disagree": 0}, "on_each_pair's_order": {"agree": 10, "disagree": 0}}, "r²SCAN against r²SCAN+rVV10": {"on_each_member's_sign": {"agree": 5, "disagree": 0}, "on_each_pair's_order": {"agree": 10, "disagree": 0}, "mean_difference": 1.58, "mean_absolute_difference_as_percent_of_the_mean_size": 2.4, "mean_absolute_difference_in_changes_between_members_as_percent_of_their_mean_size": 15.7}, "PBEsol against r²SCAN+rVV10": {"on_each_member's_sign": {"agree": 5, "disagree": 0}, "on_each_pair's_order": {"agree": 10, "disagree": 0}, "mean_difference": -0.2, "mean_absolute_difference_as_percent_of_the_mean_size": 0.3, "mean_absolute_difference_in_changes_between_members_as_percent_of_their_mean_size": 11.8}, "LDA against r²SCAN+rVV10": {"on_each_member's_sign": {"agree": 5, "disagree": 0}, "on_each_pair's_order": {"agree": 10, "disagree": 0}, "mean_difference": -0.62, "mean_absolute_difference_as_percent_of_the_mean_size": 0.9, "mean_absolute_difference_in_changes_between_members_as_percent_of_their_mean_size": 15.7}}}]}